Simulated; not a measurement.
{"formula": "Zr18Co5Sn4", "space_group": "Pm", "property": "Mössbauer parameters", "of": {"nucleus": "119Sn"}, "method": {"name": "r²SCAN", "program": "dft", "known_error": "In our tests its isomer shifts missed 27 measured ones by 0.12 mm/s on average, and its splittings were typically a quarter off, and too large for tin(II)."}, "notes": ["The parameters are for atoms at rest. Velocities are for the γ ray of 23.87 keV. The splitting has the sign of eQVzz, for the excited level's tabulated quadrupole moment Q of −132 mb (Stone, IAEA, INDC(NDS)-0833, 2021). A site's number counts its element's sites in the structure's order.", "The hyperfine field rests on the calculated magnetic order, leaves out its orbital and dipolar parts, and isn't given as a value. At Sb in Pd₂MnSb it was 15% too large (Phys. Rev. C 13, OSTI 7362589).", "The isomer shift is against CaSnO₃ or SnO₂, from the density at the nucleus by a straight line that is fitted to the measured shifts of 27 sites. How well it ranks similar crystals hasn't been tested.", "Spin–orbit coupling is left out, which can move the gradients at and beside Sn. In our tests it moved some heavy elements' by next to nothing, and Bi's in Bi₂Se₃ by over half.", "The gradients are those of the magnetic state, whose order, uneven filling of the orbitals or slight distortion can give a site a gradient or an asymmetry that the structure's symmetry forbids.", "The remaining notes are on the crystal's structure and ground state.", "r²SCAN puts the magnetic metals Cr, Fe and Co too low in energy beside many of their compounds, so one that has been made can seem unstable, most of all where that element is among its competing phases.", "r²SCAN can give a metal moments that are too large, or that the real one lacks, and can choose the wrong order."], "caution": "The crystal's structure or ground state is in some doubt; see the notes after the results.", "values": {"sites": {"Sn1": {"isomer_shift_mm_per_s": 1.76, "quadrupole_splitting_mm_per_s": -1.63, "Vzz_1e21_V_per_m2": 19.4, "asymmetry": 0.3, "Vzz_axis": "along b", "contact_hyperfine_field_T": null}, "Sn2": {"isomer_shift_mm_per_s": 1.81, "quadrupole_splitting_mm_per_s": -1.84, "Vzz_1e21_V_per_m2": 22.1, "asymmetry": 0.06, "Vzz_axis": "along b", "contact_hyperfine_field_T": null}, "Sn3": {"isomer_shift_mm_per_s": 1.74, "quadrupole_splitting_mm_per_s": -1.43, "Vzz_1e21_V_per_m2": 17.3, "asymmetry": 0.06, "Vzz_axis": "along b", "contact_hyperfine_field_T": null}, "Sn4": {"isomer_shift_mm_per_s": 1.78, "quadrupole_splitting_mm_per_s": -1.72, "Vzz_1e21_V_per_m2": 20.5, "asymmetry": 0.29, "Vzz_axis": "along b", "contact_hyperfine_field_T": null}}, "mean_isomer_shift_mm_per_s": 1.77}, "structure": {"cell": {"a": 7.961, "b": 3.389, "c": 21.011, "beta": 100.91}, "sites": [["Zr", "1a", 0, 0, 0], ["Zr", "1a", -0.0052, 0, 0.7814], ["Zr", "1a", 0.1576, 0, 0.2776], ["Zr", "1a", 0.2891, 0, 0.6655], ["Zr", "1a", 0.3326, 0, 0.4498], ["Zr", "1a", 0.4612, 0, 0.9294], ["Zr", "1a", 0.6217, 0, 0.3363], ["Zr", "1a", 0.6581, 0, 0.1327], ["Zr", "1a", 0.8279, 0, 0.6094], ["Zr", "1b", 0.0034, 0.5, 0.3859], ["Zr", "1b", 0.0203, 0.5, 0.1342], ["Zr", "1b", 0.0942, 0.5, 0.5439], ["Zr", "1b", 0.3406, 0.5, 0.0503], ["Zr", "1b", 0.3517, 0.5, 0.7963], ["Zr", "1b", 0.4222, 0.5, 0.2125], ["Zr", "1b", 0.6659, 0.5, 0.7156], ["Zr", "1b", 0.6888, 0.5, 0.4679], ["Zr", "1b", 0.7549, 0.5, 0.8767], ["Co", "1a", 0.2593, 0, 0.1327], ["Co", "1a", 0.5937, 0, 0.7966], ["Co", "1a", 0.9264, 0, 0.4662], ["Co", "1b", 0.0377, 0.5, 0.6852], ["Co", "1b", 0.3724, 0.5, 0.3544], ["Sn", "1b", 0.1423, 0.5, 0.9037], ["Sn", "1b", 0.4837, 0.5, 0.5752], ["Sn", "1b", 0.7067, 0.5, 0.0204], ["Sn", "1b", 0.8202, 0.5, 0.2478]], "relaxed_in": "r²SCAN", "starting_structure": "a calculated one from the Materials Project"}, "ground_state": {"method": "r²SCAN", "program": "dft", "energy_above_hull_meV_per_atom": 36, "magnetic_order": "ferromagnetic", "kind_of_order_is_decided_in_this_method": false}, "notes_on_the_results": {"notes": ["At Sn1 the calculation gives a contact hyperfine field of −2.4 T, counted as positive along the crystal's net spin moment.", "At Sn2 the calculation gives a contact hyperfine field of −6.2 T, counted as positive along the crystal's net spin moment.", "At Sn3 the calculation gives a contact hyperfine field of +0.6 T, counted as positive along the crystal's net spin moment.", "At Sn4 the calculation gives a contact hyperfine field of −4.3 T, counted as positive along the crystal's net spin moment.", "By Löwdin's projections, Sn1's valence shell holds 1.36 s and 3.15 p electrons, of which the p orbital along the axis of Vzz holds 0.90 electrons, and the two across it 1.13 each on average; Sn2's valence shell holds 1.40 s and 3.16 p electrons, of which the p orbital along the axis of Vzz holds 0.88 electrons, and the two across it 1.14 each on average; Sn4's valence shell holds 1.38 s and 3.16 p electrons, of which the p orbital along the axis of Vzz holds 0.89 electrons, and the two across it 1.13 each on average. These counts move charge from anions to cations, so they compare only between sites with like neighbours, and to about 0.03 electron. In our tests such counts followed large changes of a gradient, but not always those of about 10%. In a few test crystals an s electron was worth about +3.6 mm/s of shift, and a p electron −0.4.", "The remaining notes are on the crystal's structure and ground state.", "The magnetic order is undecided, since the lowest states are too close to rank with confidence."]}, "run_times": {"this_property": ["r²SCAN single point with electric field gradients, 2 runs (27 atoms, spin-polarised): 6.5 min (96 k-points) and 13 min (180 k-points) on 16 vCPUs (Intel Xeon).", "r²SCAN single point (27 atoms, 192 k-points, spin-polarised): 7.3 min on 16 vCPUs (AMD EPYC).", "Together these used 7.2 vCPU-hours."]}}